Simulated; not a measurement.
{"formula": "Zr5CoRu4", "space_group": "P4/mmm", "property": "plasma frequency and Fermi velocity", "method": {"name": "r²SCAN", "program": "The DFT code and BoltzTraP2 26.3.1", "known_error": "In our tests on 28 metals, its plasma frequencies missed the measured ones by 13% in the median and were mostly too high, most of all in the magnets Fe and FeSn, at 1.7 and 2.6 times the measured."}, "notes": ["BoltzTraP2 interpolated the bands from 795 irreducible k-points. The sums over the Fermi surface are at 300 K, without spin–orbit coupling. The plasma frequency is Drude's, unscreened. All electrons are taken to have one mean free path λ, which isn't calculated. Correlations that make electrons heavier are left out.", "These are the figures of the magnetic order that is given, and can change much with that order.", "The remaining notes are on the crystal's structure and ground state.", "r²SCAN puts the magnetic metals Cr, Fe and Co too low in energy beside many of their compounds, so one that has been made can seem unstable, most of all where that element is among its competing phases.", "r²SCAN can give a metal moments that are too large, or that the real one lacks, and can choose the wrong order."], "caution": "The crystal's structure or ground state is in some doubt; see the notes after the results.", "structure": {"cell": {"a": 3.245, "c": 16.326}, "sites": [["Zr", "1a", 0, 0, 0], ["Zr", "2g", 0, 0, 0.2009], ["Zr", "2g", 0, 0, 0.4018], ["Co", "1d", 0.5, 0.5, 0.5], ["Ru", "2h", 0.5, 0.5, 0.1003], ["Ru", "2h", 0.5, 0.5, 0.3005]], "relaxed_in": "r²SCAN", "starting_structure": "a calculated one from the Alexandria database"}, "values": {"plasma_frequency_eV": 4.1, "rms_fermi_velocity_1e5_m_per_s": 5.71, "resistivity_times_mean_free_path_1e-16_ohm_m2": 18.6, "lowest_plasma_frequency_eV": 3.49, "highest_plasma_frequency_eV": 4.38, "resistivity_times_mean_free_path_along_best_axis_1e-16_ohm_m2": 16.8, "resistivity_times_mean_free_path_along_worst_axis_1e-16_ohm_m2": 23.6, "spin_polarisation_of_current_percent": -1}, "ground_state": {"method": "r²SCAN", "program": "dft", "energy_above_hull_meV_per_atom": 6, "magnetic_order": "ferromagnetic", "kind_of_order_is_decided_in_this_method": false}, "notes_on_the_results": {"notes": ["The plasma frequency is 4.38 eV in the ab plane and 3.49 along c, with a root mean square of 4.10.", "The resistivity times λ is 16.8 × 10⁻¹⁶ Ω m² in the ab plane and 23.6 along c, with a harmonic mean of 18.6.", "The mean plasma frequency is 2.89 eV for the majority spin and 2.92 eV for the minority spin, which add in squares. In these sums the two spins have 0.23 and 0.11 states per eV and atom, with root-mean-square velocities of 4.92 and 7.01 × 10⁵ m/s. With one relaxation time, the current's spin polarisation is 1%, in favour of the minority spin.", "The remaining notes are on the crystal's structure and ground state.", "The magnetic order is undecided, since the lowest states are too close to rank with confidence."]}, "run_times": {"this_property": ["r²SCAN single point with band energies, 8 runs (10 atoms, 512 k-points, spin-polarised): from 16 s (bands at 56 k-points) to 48 s (bands at 320 k-points) on 16 vCPUs (AMD EPYC), summing to 4.0 min.", "BoltzTraP2, band interpolation and Boltzmann transport, 4 runs (10 atoms): from 8 s (18 bands, 304 irreducible k-points) to 17 s (18 bands, 795 irreducible k-points) on 4 vCPUs (AMD EPYC), summing to 46 s.", "Together these used 67 vCPU-minutes."]}}